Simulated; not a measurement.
{"film": "amorphous In–Ga–Zn oxide (In:Ga:Zn = 5:1:6)", "defect": "one added F", "series": "Added F atoms in amorphous In–Ga–Zn oxide (In:Ga:Zn = 5:1:6), from site to site", "method": "Plane-wave PAW DFT in our DFT code, at the one k-point (¼, ¼, ¼) and at the film's own fixed lattice. r²SCAN found the structures, with the middle of a smooth cutoff at 330 eV in the searches and then at 540 eV. HSE06, DD-PBE0 and HISS are single points at those structures, at 510 eV. DD-PBE0 has 1/ε∞ = 0.256 of exact exchange, by the film's calculated ε∞, and HISS is a double range-separated hybrid. An even number of electrons was relaxed without spin, and then tested for a lower magnetic state in r²SCAN, but not in the hybrids. \"HSE06, relaxed\" is no single point, but has each structure converged again in HSE06. At each charge DFT relaxed starting structures about the site. Where a first round of those gave a form of the wanted sort, with an even number of electrons, a learned potential proposed more. The lowest form of that sort was taken, which needn't be the lowest in the cell. Where hops were searched, it then settled, step by step, into any lower minimum that it reaches with its charge kept, either over less than 0.2 eV or, if that minimum is no hop away, by a way no higher than its lowest hop. The film wasn't annealed about it. Only the ion F⁻ was searched, between the film's atoms or in the place of an O that it pushes out. The first starts lay within about 3.5 Å of the chosen O, and were followed wherever they relaxed to. A formation energy has the Fermi level at the same method's conduction edge, counts F from ½F₂ at rest, and has Kumagai and Oba's correction for a charge's images. The edges are from a 2×2×2 mesh through Γ. Electrons that spread over more than a quarter of the atoms are the band's, and give no value. Atoms' charges and spins, lengths and harmonic wavenumbers are r²SCAN's, the last with all but the defect's own atoms held. A free energy adds the ideal gases, those atoms' modes and an O₂'s spin states, less the chosen O's three modes for each O of the film that those atoms include or replace, and no other change in the film's vibrations or edges. To see whether the glass itself had relaxed, each of r²SCAN's forms was undone and relaxed, which can miss a gain. A form one hop away wasn't, and may include one. It's the end of a hop that was recorded, and others may end lower. In, Ga and Zn count as bonded to O, F or N within 2.65, 2.35 and 2.5 Å, and to Cl within 0.35 more. Two anions are bonded within 2.1 Å, or 2.3 with Cl. A metal's count of O leaves out an added O₂. Its bond to O is broken or made if it passes that length by 0.15 Å on both sides. Coordinates are in Å from the middle of the defect's anions, or from the O that has most of a lone hole, as are a form's distances to the chosen site and to other forms. The film's change leaves out any atom that is added or taken out, with its bonds.", "film's_making": "The film is modelled by 7 cubic, periodic and stoichiometric cells of 162 atoms, with no surface and no hydrogen of their own. A learned potential cooled each from a melt, at 10 K/ps from 1,900 to 700 K, at no pressure. 1 more of this film's cells was dropped for beginning to crystallise. r²SCAN relaxed the cells to zero pressure, though a cube keeps a shear stress of about 1 GPa, and aged them: it put a vacancy (neutral, and +2) or a proton at each O, or a hydride beside each metal atom, relaxed, undid that and relaxed again, and kept any form that was over 0.04 eV lower with no O–O or metal–metal bond. A wider search can still find lower ones. A sputtered or ALD film isn't made so, and its structure may differ.", "known_errors": "At 30 sites of ten such defects in three compositions, r²SCAN's search was repeated with up to twice the starts and other random shakes. Of their 55 forms, 51 kept their energy within 0.05 eV. The other four differed by 0.3 to 0.5 eV (20 to 35% of r²SCAN's mean gap), two each way, so a search can miss a lower form. In cells four times as large, relaxed again in r²SCAN at the lower cutoff and with no new search, 55 formation energies moved by 0.13 eV, and 39 levels by 0.12 (root mean squares; both about 9% of that gap). Those of charged added O, of two holes and of two trapped electrons moved by up to 0.5. At the same structures, 16 r²SCAN levels differed in VASP by 0.04 eV, and 47 formation energies by 0.08 (root mean squares; 3 and 6% of that gap).", "lab_check": "No energy or level of this defect in an amorphous film was compared with a measurement, so those and their trends with composition are unchecked. In crystals, the enthalpies of making ZnF₂ and GaF₃ from their metals' oxides and F₂, with O₂ given off, were compared with measured ones, at 298 K and with r²SCAN's harmonic modes. HSE06's were 2.5% off (0.05 eV for each F; a root mean square), within our bar of 0.2 eV, r²SCAN's and DD-PBE0's 3%, and HISS's 6%. HSE06's gap of amorphous InGaZnO₄ is 21% under measured ones, and DD-PBE0's and HISS's are 8 to 9% over.", "cell": {"atoms": "In30 Ga6 Zn36 O90", "side_Å": 12.73, "film's_density_g/cm³": 6.14}, "site": "cell 7, site 121, an O that was chosen at random, apart from its cell's others", "cell's_gap_eV": {"r²SCAN": 1.12, "HSE06": 2.21, "DD-PBE0": 2.95, "HISS": 3.11, "HSE06, relaxed": 2.25}, "calculated_static_permittivity_in_the_correction": 13.6, "charges": [{"charge": "−1", "starting_structures": "45", "it_is": "a fluoride ion", "its_anions": [{"atom": "F", "its_metals_(and_how_many_O_each_has)": "Zn at 2.07 Å (3 O), Zn at 2.11 Å (4 O), In at 2.19 Å (4 O)", "Bader_charge_e": -0.8}], "from_the_chosen_site_Å": 2.98, "film's_change": {"furthest_move": "In by 0.76 Å", "move_over_0.5_Å": "2 In and 1 Zn", "bonds_broken": "3 In–O and 1 Zn–O", "bonds_made": "2 In–O"}, "atoms_within_3.5_Å_xyz": "F 0.00 0.00 0.00; Zn 0.25 0.88 1.86; Zn 1.71 1.01 -0.69; In -0.64 -0.96 -1.86; O -1.58 -1.48 1.48; O 1.17 2.27 0.80; O 1.31 -0.29 -2.35; O -1.07 2.54 -1.27; O -0.18 -2.79 -1.19; O 3.16 0.01 0.15; O -1.26 2.13 2.13; In -0.29 -3.12 0.93; Ga -3.07 -1.16 0.43; O -3.28 0.62 0.09; O 1.60 -2.37 1.94; O -1.91 0.29 -2.90", "its_own_atoms'_wavenumbers_cm⁻¹": [370, 306, 140], "formation_energy_eV": {"r²SCAN": -3.17, "HSE06": -3.17, "DD-PBE0": -3.52, "HISS": -3.93, "HSE06, relaxed": -3.19}, "of_which_the_images'_correction_in_r²SCAN_eV": 0.07, "to_add_for_a_free_energy_eV": {"against": "1 bar of F₂", "100 °C": 0.32}}], "notes": ["At charge −1, this is the form into which it settled while its hops were searched, 0.03 eV under the first search's lowest in r²SCAN."], "note_on_the_runs": "A run of rough relaxations has up to four, with the time of all and the steps of the longest.", "run_times": ["rough r²SCAN relaxations of a search, in our DFT code, 14 runs (162 to 163 atoms): 74 to 1,287 s each on 4 vCPUs (AMD EPYC, Intel Xeon).", "relaxations with a learned potential, and not DFT (163 atoms): 8 s on one shared H100.", "r²SCAN relaxation and single point, in our DFT code, 3 runs (162 to 163 atoms): 210 to 305 s each on 8 vCPUs (AMD EPYC, Intel Xeon).", "single points in HSE06, DD-PBE0, HISS, with the search for lower states, in our DFT code, 2 runs (163 atoms): 38 to 39 s each on one H100.", "HSE06 relaxation and single point, in our DFT code, 2 runs (163 atoms): 23 to 30 s each on one H100.", "r²SCAN force constants by finite differences, in our DFT code, 3 runs (162 to 163 atoms): 223 to 362 s each on 8 vCPUs (AMD EPYC, Intel Xeon).", "the molecule F₂ in each method, with its modes, in our DFT code (2 atoms): 209 s on 8 vCPUs (AMD EPYC 9755).", "rough r²SCAN relaxations of a search, in our DFT code (162 atoms): 50 s on 8 vCPUs (AMD EPYC).", "r²SCAN relaxation and single point, in our DFT code (162 atoms): 15 s on one H200.", "single points in HSE06, DD-PBE0, HISS, with the search for lower states, in our DFT code (162 atoms): 44 s on one H200.", "HSE06 relaxation and single point, in our DFT code (162 atoms): 24 s on one H200.", "single points in r²SCAN, HSE06, DD-PBE0, HISS, with the search for lower states, in our DFT code (162 atoms): 116 s on one H200.", "single points in HSE06, with the search for lower states, in our DFT code (162 atoms): 35 s on one H200."]}